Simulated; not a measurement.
{"formula": "CaY3Ti4O12", "space_group": "P1", "property": "surface energy and band edges", "of": {"face": "(0 1 1)", "terminations": ["half a plane of Ti, with O at 0.60 Å and Ca at 0.86 Å beneath it as cut", "half a plane of Ti, with O at 0.63 Å, Y at 0.83 Å, O at 1.03 Å and 2 O at 1.16 Å beneath it as cut"]}, "method": {"name": "r²SCAN+U (U = 1.4 eV on Ti) on a slab", "program": "dft"}, "notes": ["The cut leaves half of one plane on each side, and a face that ends in a whole plane can have very different values.", "The slab's two sides differ, so its energy and stress are their means, and any pair of numbers is in the order of the terminations.", "With a U, the d or f electrons at a face may have several states, and no other was sought.", "The slab is bare and stoichiometric. A learned potential (PET-OMat) chose its cut.", "The remaining notes are on the crystal's structure and ground state.", "r²SCAN+U can choose the wrong magnetic order, or give one to a crystal that really has none.", "A U can give moments to a compound with one d electron that really has none, as it does the metal SrVO₃, and VO₂, whose ions really pair.", "With a U, an order of the d orbitals can distort a crystal far more than it really does."], "caution": "Some of these results are doubtful; see the notes after them.", "structure": {"cell": {"a": 5.355, "b": 5.631, "c": 7.667, "alpha": 89.85, "beta": 89.94, "gamma": 89.98}, "sites": [["Ca", "1a", 0, 0, 0], ["Y", "1a", 0.4662, 0.5074, 0.9986], ["Y", "1a", 0.5052, 0.3702, 0.5043], ["Y", "1a", 0.968, 0.8672, 0.5053], ["Ti", "1a", 0.4833, 0.9393, 0.7532], ["Ti", "1a", 0.4843, 0.9397, 0.249], ["Ti", "1a", 0.9883, 0.4352, 0.7537], ["Ti", "1a", 0.9877, 0.4359, 0.2501], ["O", "1a", 0.0998, 0.4756, 0.4961], ["O", "1a", 0.1874, 0.7451, 0.8003], ["O", "1a", 0.1966, 0.7422, 0.1983], ["O", "1a", 0.2998, 0.2571, 0.7993], ["O", "1a", 0.3094, 0.2428, 0.1979], ["O", "1a", 0.3671, 0.9809, 0.495], ["O", "1a", 0.5866, 0.8998, 0.0111], ["O", "1a", 0.6792, 0.6468, 0.3174], ["O", "1a", 0.6844, 0.6281, 0.6989], ["O", "1a", 0.7817, 0.1301, 0.3178], ["O", "1a", 0.7869, 0.1276, 0.6937], ["O", "1a", 0.8704, 0.4063, 0.0095]], "relaxed_in": "r²SCAN+U (U = 1.4 eV on Ti)", "starting_structure": "a calculated one from the Materials Project", "slab": {"atoms": 100, "thickness_A": 22.7, "surface_cell": {"a": 5.36, "b": 9.5, "gamma": 90.0}}}, "values": {"mean_surface_energy_J_per_m2": null, "ionisation_energy_eV": null, "electron_affinity_eV": null}, "ground_state": {"method": "r²SCAN+U", "program": "dft", "energy_above_hull_meV_per_atom": 0, "magnetic_order": "ferrimagnetic", "kind_of_order_is_decided_in_this_method": false}, "notes_on_the_results": {"notes": ["Those differ slightly, which adds to the error of any difference between the runs, and can by itself fail a check.", "As cut, the slab has an electric field inside, from a polar cut or from charge that passes between its sides, and it wasn't relaxed. Another termination of this face needn't have one. Such a field tilts a slab's levels, and makes its energy depend on its thickness. So its figures are unreliable, and none is given as a value.", "The cut breaks 11.8 Ti–O (1.98 to 2.09 Å), 9.8 Y–O (2.26 to 2.74 Å) and 5.9 Ca–O (2.39 to 2.80 Å) bonds per nm², for the two new faces together.", "The remaining notes are on the crystal's structure and ground state.", "The crystal's relaxation began in space group Pm with 20 atoms in the primitive cell, and didn't keep that symmetry.", "Against the structure on which the magnetic orders were first compared, the lowest one's relaxation shifts atoms by up to 0.09 Å."], "on_the_method": {"known_error": "None applies, since it gives no value."}}, "run_times": {"this_property": ["The learned potential PET-OMat, first guess at the structure, which DFT may not use (20 atoms): 8 s on 4 vCPUs (AMD EPYC).", "The learned potential PET-OMat, screening and relaxations of candidate slabs, 5 runs: from 66 s (at most 96 atoms, 1 face) to 7.3 min (at most 96 atoms, 15 faces) on 16 vCPUs, summing to 15 min.", "r²SCAN+U single point, 22 runs (spin-polarised): from 41 s (20 atoms, 144 k-points) to 61 min (60 atoms, 110 k-points, cell with vacuum) on 16 vCPUs, summing to 4.2 h.", "r²SCAN+U relaxation in a fixed cell, 6 runs (spin-polarised): from 76 s (20 atoms, 140 k-points, 8 steps) to 9.9 min (60 atoms, 35 k-points, cell with vacuum, 6 steps) on 16 vCPUs, summing to 36 min.", "r²SCAN+U relaxation in a fixed cell, with its SCF unconverged (60 atoms, 20 k-points, spin-polarised, cell with vacuum): 29 min on 16 vCPUs (Intel Xeon).", "r²SCAN+U relaxation in a fixed cell (60 atoms, 20 k-points, spin-polarised, cell with vacuum, 10 steps): 2.3 h on 32 vCPUs (Intel Xeon).", "r²SCAN+U relaxation in a fixed cell (60 atoms, 49 k-points, spin-polarised, cell with vacuum, 2 steps): 64 min on 16 vCPUs (Intel Xeon).", "r²SCAN+U single point, 3 runs (60 atoms, spin-polarised, cell with vacuum): from 49 min to 58 min (both of those: 80 k-points) on 32 vCPUs (Intel Xeon), summing to 2.6 h.", "r²SCAN+U single point, 2 runs (60 atoms, 20 k-points, spin-polarised, cell with vacuum): 23 to 34 min each on 16 vCPUs (Intel Xeon).", "HSE06 single point with band energies (20 atoms, 32 k-points, bands at 3 k-points, spin-polarised): 2.5 min on 16 vCPUs (AMD EPYC).", "r²SCAN+U single point with band energies, 2 runs (20 atoms, bands at 1 k-point, spin-polarised): 21 s (32 k-points) and 39 s (80 k-points) on 16 vCPUs (Intel Xeon).", "HSE06 single point, 2 runs (40 atoms, spin-polarised, cell with vacuum): 1.8 h (12 k-points) and 5.2 h (16 k-points) on 16 vCPUs (Intel Xeon).", "Together these used 390 vCPU-hours.", "These runs were for 8 cuts of its faces together."]}}